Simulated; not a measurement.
{"formula": "BaSrIn2", "space_group": "P4/mmm", "property": "orbital make-up of the electronic states", "method": {"name": "r²SCAN, with Löwdin's projections of the states", "program": "our DFT code", "known_error": "In our tests on 61 crystals, our DFT code and VASP agreed within 0.05 eV on a centre and 1 point on a share nine times in ten, but another choice of orbitals often changes a share by 10 to 60% of itself, and typically moves a centre by 0.1 eV, or by 0.3 for an early metal's d and 0.7 for a metal's p."}, "notes": ["Our DFT code projects the states on free atoms' orbitals, made orthogonal by Löwdin's method, and our own script averages over energy, so counts and shares are approximate.", "A shell's centre is the mean energy of the middle 80% of its filled states, over all its element's atoms, and its marks are the means around their 10% and 90% points. Its count includes its share of the bonds, so a formally empty shell has one too.", "Energies are from the Fermi level, and states are counted down to −17 eV. A shell may have gaps between its marks, so its centre is a mean and needn't be a level. Weight in a distant band can pull a mark far out, and the centre too.", "Densities of states are of both spins, and are converged to about 5%, except beside narrow peaks and in dips. Those at the Fermi level are averaged over about 0.1 eV, so beside a steep edge they take in its tail.", "The rest of the states lies in shells that aren't named, such as most elements' outer s, or in no orbital, as between the atoms. Most metals' empty p shells aren't projected on, so their neighbours' counts and shares take in part of that weight.", "The empty d shells of Ba and Sr are projected on for the shares, and not for the counts.", "The d shells of Ba and Sr are wide enough to take in part of the neighbours' states, so their weight at the Fermi level can be too high.", "These states are calculated without spin–orbit coupling, which would split Ba 5p and In 5p."], "caution": "The crystal's structure or ground state is in some doubt; see the notes after the results.", "structure": {"cell": {"a": 4.179, "c": 8.251}, "sites": [["Ba", "1a", 0, 0, 0], ["Sr", "1b", 0, 0, 0.5], ["In", "2h", 0.5, 0.5, 0.2813]], "relaxed_in": "r²SCAN", "starting_structure": "a calculated one from the Alexandria database"}, "values": {"filled_shells": {"Ba 5p": {"electrons_per_atom": 6.0, "centre_eV": -14.17, "lower_mark_eV": -14.5, "upper_mark_eV": -14.0}, "In 5s": {"electrons_per_atom": 1.6, "centre_eV": -5.07, "lower_mark_eV": -6.1, "upper_mark_eV": -3.2}, "In 5p": {"electrons_per_atom": 2.6, "centre_eV": -1.11, "lower_mark_eV": -3.5, "upper_mark_eV": -0.3}}, "states_at_the_fermi_level_per_eV_per_atom": 0.5, "mean_states_per_eV_per_atom_in_ranges_from_the_fermi_level": {"−1.5 to 0 eV": 0.81, "−0.3 to 0 eV": 0.52, "0 to 0.3 eV": 0.51, "0 to 1.5 eV": 0.57}, "shares_at_the_fermi_level_percent": {"In 5p": 53, "Ba 5d": 20, "Sr 4d": 17, "In 5s": 5, "the rest": 5}, "states_at_the_fermi_level_per_eV_per_atom_of_its_element": {"Ba 5d": 0.41, "Sr 4d": 0.35, "In 5s": 0.045, "In 5p": 0.53}}, "ground_state": {"method": "r²SCAN", "program": "our DFT code", "energy_above_hull_meV_per_atom": 29, "magnetic_order": "none"}, "notes_on_the_results": {"notes": ["Within 1.5 eV of the Fermi level the density of states, per eV and atom and averaged over about 0.1 eV, is highest (1.20) at −1.10 eV. It stays above half of that from −1.53 to −0.33 eV, which reaches beyond those 1.5 eV. Within 1.5 eV of the Fermi level it is lowest (0.50) at +0.10 eV.", "The remaining notes are on the crystal's structure and ground state.", "Learned potentials relaxed some other structures of this formula and put them higher, and DFT didn't calculate them, so one may still be lower."]}, "run_times": {"this_property": ["Our DFT code, r²SCAN single point with density of states, 2 runs (4 atoms, 405 k-points, 2,048-point k-mesh for the density of states): 23 to 24 s each on 4 vCPUs (AMD EPYC).", "Of these, the runs added for the analysis of the shells (methods run: r²SCAN) used 92 vCPU-seconds.", "Of these, the runs added for the analysis of the Fermi level (methods run: r²SCAN) used 96 vCPU-seconds.", "A calculation may also rest on runs that weren't added for it."]}}